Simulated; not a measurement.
{"formula": "Na3CrV3Se8", "space_group": "R-3m", "property": "relaxed structure and formation energy", "method": {"name": "r²SCAN", "program": "dft", "known_error": "On magnetic metals in our tests, it missed measured formation enthalpies by 0.08 eV per atom and volumes by 2% on average. Its competing phases and elements may have used any of our builds. Put on one zero, their energies agreed within 0.13 meV per atom in nine of ten, but about one magnetic run in fifty ended in another state."}, "notes": ["A learned potential took the relaxation's first steps, and DFT finished it. No distortion of lower symmetry was looked for, except any that an order of spins or orbitals brings, so the crystal may be unstable against one.", "The hull is built from a list of measured and predicted phases of these elements, in the same method. Most of those were relaxed by a learned potential and then loosely by DFT, which in a few left the potential's cell as it was.", "In our tests the cohesive energies of 22 transition metals missed by 0.4 eV per atom on average, and a compound carries its elements' errors in proportion.", "The states at the Fermi level are averaged over about 0.1 eV.", "A label such as Se1 counts that element's sites, in the structure's order.", "The formation energy is relative to bcc Na, antiferromagnetic bcc Cr, bcc V and trigonal Se.", "Our list of phases has no other structure of this formula, so none was compared.", "Without a U, r²SCAN can turn an insulating sulfide or selenide with moments into a metal, as r²SCAN did GaV₄S₈ in our tests, though most such metals had no gap in HSE06 either.", "r²SCAN can give a metal moments that are too large, or that the real one lacks, and can choose the wrong order."], "caution": "Some of these results are doubtful; see the notes after them.", "structure": {"cell": {"a": 7.355, "c": 20.939}, "sites": [["Na", "9d", 0.5, 0, 0.5], ["Cr", "3a", 0, 0, 0], ["V", "9e", 0.5, 0, 0], ["Se", "6c", 0, 0, 0.2646], ["Se", "18h", 0.1665, 0.8335, 0.5984]], "relaxed_in": "r²SCAN", "before_relaxation": {"source": "a calculated one from the Alexandria database", "space_group": "R-3m", "cell": {"a": 7.374, "c": 21.159}, "sites": [["Na", "9d", 0.5, 0, 0.5], ["Cr", "3a", 0, 0, 0], ["V", "9e", 0.5, 0, 0], ["Se", "6c", 0, 0, 0.2651], ["Se", "18h", 0.1664, 0.8336, 0.5994]]}}, "values": {"formation_energy_eV_per_atom": -1.062, "energy_above_hull_meV_per_atom": 24, "cohesive_energy_eV_per_atom": 3.79, "band_gap_eV": 0.0, "states_at_fermi_level_per_eV_per_atom": 0.48, "unenhanced_sommerfeld_coefficient_mJ_per_K2_per_mol_of_atoms": 1.14, "density_g_per_cm3": 4.6, "volume_Å3_per_atom": 21.8, "magnetic_order": "ferromagnetic", "kind_of_order_is_decided_in_this_method": false, "net_moment_μB_per_formula_unit": 8.0, "dimensions_of_bonding": 3, "is_polar": false, "nearest_neighbours_Å": {"Cr–Se": 2.56, "V–Se": 2.56, "Na–Se": 2.95}, "neighbours": {"Na": "6 Se (2 at 2.95 and 4 at 2.96 Å) [NaSe₆ octahedron, angles 77 to 103°]", "Cr": "6 Se at 2.56 Å [CrSe₆ octahedron]", "V": "6 Se (4 at 2.56 and 2 at 2.57 Å) [VSe₆ octahedron]", "Se1": "3 V at 2.57 Å and 3 Na at 2.95 Å", "Se2": "2 V at 2.56 Å, 1 Cr at 2.56 Å and 2 Na at 2.96 Å"}, "shortest_distances_of_other_pairs_Å": {"Na–Na": 3.68, "Cr–V": 3.68, "V–V": 3.68}, "lowest_mixture_of_other_formulas": [{"formula": "Na2CrVSe4", "space_group": "P2/m", "share_of_atoms": 0.533, "formation_energy_eV_per_atom": -1.127, "structure_is_from": "Alexandria"}, {"formula": "NaV2Se4", "space_group": "C2/m", "share_of_atoms": 0.467, "formation_energy_eV_per_atom": -1.039, "structure_is_from": "Alexandria"}], "energy_above_that_mixture_meV_per_atom": 24}, "notes_on_the_results": {"notes": ["Through its 6 Se, Na shares edges with 4 Na, 2 Cr and 4 V, and corners with 6 V. Through its 6 Se, Cr shares edges with 6 Na and 6 V. Through its 6 Se, V shares edges with 4 Na, 2 Cr and 4 V, and corners with 6 Na.", "The magnetic order is undecided, since the lowest states are too close to rank with confidence."]}, "run_times": {"relaxation_and_ground_state": ["The learned potential PET-OMat, first guess at the structure, which DFT may not use (15 atoms): 13 s on 4 vCPUs (AMD EPYC).", "r²SCAN single point, 2 runs (15 atoms): 15 s (162 k-points, light settings) and 18 s (50 k-points, spin-polarised) on 4 vCPUs (Intel Xeon).", "r²SCAN single point, 16 runs (spin-polarised): from 9 s (15 atoms, 200 k-points, light settings) to 4.6 min (60 atoms, 64 k-points, light settings) on 16 vCPUs, summing to 20 min.", "r²SCAN relaxation, 3 runs (spin-polarised): from 24 s (15 atoms, 5×5×5 k-mesh, 6 steps) to 9.4 min (60 atoms, 36 k-points, 11 steps) on 16 vCPUs (Intel Xeon), summing to 11 min.", "r²SCAN single point (30 atoms, 81 k-points, spin-polarised, light settings): 2.7 min on 16 vCPUs (Intel Xeon).", "r²SCAN single point with band energies, 2 runs (15 atoms, 400 k-points, spin-polarised): 52 s (bands at 3 k-points) and 58 s (bands at 90 k-points) on 16 vCPUs (Intel Xeon).", "Together these used 9.5 vCPU-hours."]}}